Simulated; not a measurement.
{"formula": "Al3Te3I", "space_group": "Pnma", "property": "dielectric response", "method": {"name": "r²SCAN perturbation theory for the field, and r²SCAN+rVV10 finite displacements for the vibrations, at 0 K", "program": "dft", "known_error": "In our tests against measurements, in r²SCAN, electronic permittivities of main-group and closed-shell compounds were typically 4% too high (65 crystals), and static ones under 20 were 4% off (85, mostly measured at room temperature)."}, "notes": ["The indices and the reflectance, at normal incidence, hold well below the gap and above the vibrations, and the polarisability is by Clausius and Mossotti's relation. A single permittivity is a mean over directions, and the single index and the reflectance follow from the mean electronic permittivity. The principal indices are listed lowest first, and the birefringence is their spread.", "Tensors have x along a and y in the plane of a and b, and a Born tensor is that of the atom at its site's listed position, with a row for each direction of the field. An element's sites are numbered in the structure's order.", "The listed frequencies are harmonic, at Γ and transverse, with each degenerate set given once. Stability away from Γ wasn't calculated.", "The values leave out spin–orbit coupling.", "The remaining notes are on the crystal's structure and ground state.", "The gap in r²SCAN+rVV10 is typically 20 to 30% too narrow, by our tests."], "caution": "Some of these results are doubtful; see the notes after them.", "values": {"static_permittivity": 7.54, "electronic_permittivity": 6.06, "ionic_permittivity": 1.48, "refractive_index": 2.46, "principal_refractive_indices": [2.345, 2.44, 2.592], "birefringence": 0.247, "reflectance_below_the_gap": 0.178, "electronic_polarisability_Å3_per_formula_unit": 34.6, "static_permittivity_tensor": [[7.04, 0, 0], [0, 9.22, 0], [0, 0, 6.35]], "electronic_permittivity_tensor": [[5.95, 0, 0], [0, 6.72, 0], [0, 0, 5.5]], "born_charges_e": [{"site": "Al1", "mean": 1.46, "tensor": [[1.46, 0, 0.21], [0, 2.18, 0], [0.38, 0, 0.73]]}, {"site": "Al2", "mean": 2.16, "tensor": [[2.52, 0, -0.54], [0, 2.49, 0], [-0.68, 0, 1.46]]}, {"site": "Al3", "mean": 1.52, "tensor": [[1.21, 0, 0.51], [0, 2.05, 0], [0.62, 0, 1.28]]}, {"site": "Te1", "mean": -1.35, "tensor": [[-1.07, 0, -0.21], [0, -2.12, 0], [-0.31, 0, -0.86]]}, {"site": "Te2", "mean": -1.33, "tensor": [[-0.93, 0, 0.5], [0, -2.06, 0], [0.37, 0, -1.0]]}, {"site": "Te3", "mean": -1.29, "tensor": [[-1.2, 0, -0.33], [0, -1.96, 0], [-0.57, 0, -0.71]]}, {"site": "I", "mean": -1.16, "tensor": [[-1.98, 0, -0.37], [0, -0.59, 0], [-0.54, 0, -0.91]]}], "infrared_active_frequencies_cm-1": [21, 29, 37, 46, 47, 62, 66, 70, 75, 84, 85, 93, 94, 110, 110, 134, 136, 227, 227, 243, 253, 263, 284, 289, 320, 322, 341, 342, 362, 373, 412, 412], "permittivity_that_each_adds": [0.0, 0.02, 0.1, 0.08, 0.02, 0.0, 0.03, 0.02, 0.0, 0.01, 0.01, 0.0, 0.0, 0.0, 0.0, 0.0, 0.0, 0.01, 0.01, 0.11, 0.14, 0.45, 0.08, 0.2, 0.05, 0.0, 0.02, 0.0, 0.11, 0.0, 0.0, 0.0], "other_optical_frequencies_cm-1": [19, 29, 32, 35, 36, 37, 43, 45, 45, 46, 51, 52, 61, 61, 65, 66, 66, 68, 69, 75, 77, 80, 91, 91, 110, 110, 133, 135, 204, 204, 243, 243, 243, 252, 253, 253, 262, 262, 263, 272, 272, 306, 308, 336, 337, 358, 367, 432, 432], "highest_polar_longitudinal_frequency_cm-1": 413}, "structure": {"cell": {"a": 11.303, "b": 4.107, "c": 19.886}, "sites": [["Al", "4c", 0.0481, 0.25, 0.1008], ["Al", "4c", 0.1651, 0.25, 0.6324], ["Al", "4c", 0.169, 0.25, 0.9924], ["Te", "4c", 0.0923, 0.25, 0.8657], ["Te", "4c", 0.177, 0.25, 0.4996], ["Te", "4c", 0.2258, 0.25, 0.1904], ["I", "4c", 0.4521, 0.25, 0.8313]], "relaxed_in": "r²SCAN+rVV10", "starting_structure": "a measured one from the Crystallography Open Database"}, "ground_state": {"method": "r²SCAN+rVV10", "program": "dft", "energy_above_hull_meV_per_atom": 0, "magnetic_order": "none"}, "notes_on_the_results": {"notes": ["Of the 1.48 that the ions add to the mean permittivity, 0.45 comes from the vibration at 263 cm⁻¹ (kinetic energy 83% Al and 17% Te), 0.20 from that at 289 cm⁻¹ (86% Al and 13% Te) and 0.14 from that at 253 cm⁻¹ (85% Al and 15% Te). The lowest vibration that adds 0.1 or more is at 243 cm⁻¹ (85% Al and 15% Te), and adds 0.11. The polar vibrations' mean frequency, weighted by what each adds and taken over inverse squares, is 99 cm⁻¹. That leaves out those under 37 cm⁻¹, which together add only 0.02.", "The lowest optical vibration's kinetic energy is 75% Te and 16% Al, and the highest one's 97% Al.", "The lowest frequency is too near zero to tell whether the crystal would distort, since for such a vibration a real one under 20 cm⁻¹ can't be told from an imaginary one.", "The structure's symmetry forbids piezoelectricity."]}, "run_times": {"this_property": ["r²SCAN+rVV10 finite-difference Γ-point phonons with their ground state (28 atoms, 20 k-points): 7.7 min on 16 vCPUs (Intel Xeon).", "r²SCAN DFPT permittivity and Born charges with their ground state (28 atoms, 20 k-points, 80-point k-mesh for the density and further k-points of its own for the field's response): 6.9 min on 16 vCPUs (Intel Xeon).", "Together these used 3.9 vCPU-hours."]}}